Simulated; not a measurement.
{"property": "XPS core-level shifts at a defect", "host": "α-quartz SiO₂", "formula": "SiO2", "space_group": "P3_221", "defect": "F on a site of O next to Mg on a site of Si", "symbol": "F_O–Mg_Si(-1)", "charge": -1, "series": ["Core-level shifts of F in α-quartz SiO₂", "Core-level shifts of Mg in α-quartz SiO₂", "Core-level shifts of the host's atoms around a guest on a site of O next to Mg on a site of Si in α-quartz SiO₂"], "method": "Every value is calculated by DFT, and not measured, in the plane-wave PAW program VASP 6.6.1. The cell has 144 sites, on a lattice from r²SCAN in our DFT code, with one mean-value k-point, a cutoff of 410 eV and the PAW files F, Mg_GW, O and Si_GW. The start is the lowest state of this charge in an earlier search of many sites, shapes and spins, in r²SCAN and HSE06. Its relaxation is in the meta-GGA r²SCAN, as a closed shell. That state's bonds, charges and core levels are used to choose at most three atoms, within 5.5 Å of the defect. On that structure, r²SCAN, the screened hybrid HSE06 and the GGA PBEsol give each one's binding energy as the difference of two total energies (ΔSCF), without and with a whole core hole. Its electron leaves the cell, the valence electrons relax, and the atoms and the other core electrons are held. The hole has no spin, and there is no spin–orbit coupling. Such an energy holds a constant of the PAW file, so only its shift is given, from a reference in the same supercell. Our own code aligns each cell with the perfect one by its far atoms' core levels, and takes out the potential of a charged defect's images, as Kumagai and Oba's point charges (Phys. Rev. B 89, 195205) in the crystal's calculated static permittivity. Bader charges are from critic2, with the smooth valence density summed in the whole density's basins, so they can differ from all-electron ones. The warm-ups start from neutral atoms' density, which in a charged cell draws a harmless warning from VASP's mixer (BRMIX).", "definitions": "A positive shift is to a higher binding energy. It's that between two peaks of one sample, with one Fermi level, in the limit of few defects. A defect that moves the Fermi level also moves all the peaks together, which isn't counted. A charged defect's own potential is counted, with no screening by free carriers or by a nearby defect of the other sign. The initial-state part is from the Kohn–Sham core level in the ground state, and the screening part is the rest, which is negative where the electrons screen the hole better than at the reference. The final state is the one that an SCF with a closed shell reached, and there are no satellites, widths or intensities. Few atoms lie beside a dilute defect, so a shift doesn't show that its peak could be seen. A small v is a vacancy.", "lab_check": "This method missed its lab check, whose mark was a mean miss of 25%. On 36 shifts of a host's atom with one or two known bonds changed, r²SCAN's mean miss was 0.63 eV, or 56% of the measured shifts' mean size (59% in HSE06 and 52% in PBEsol). Of the 34 that were measured at 0.3 eV or more, it gave 33 the right sign and 1 almost no shift, but it gave the smaller shift of Si–H in silicon the wrong sign. All are lines of O, C, Si, Ge or As, so no metal's line was checked, and none was measured at a lone defect in a bulk crystal. They are of the same bond at a surface, at an interface or in a film, where its strain, screening and charge differ. Our shift was too large in 13 of the 14 where our defect was charged (mostly O–H), and too small in 15 of the 22 where it was neutral. On 6 shifts between two forms of a guest, mostly in heavily doped or implanted samples, r²SCAN's mean miss was 2.55 eV (89%), with every sign right. Most of that miss is from two shifts in SiO₂ between forms of opposite charge, which it made about 2.5 times too large.", "known_error": "In our tests in r²SCAN, a cell about twice as large moved 35 shifts at 16 charged defects by a mean 0.02 eV (1.5% of their mean size) and at most 0.08, and 12 shifts at 6 neutral ones by a mean 0.04 eV (6%) and at most 0.15, at a deep defect in silicon. A cutoff of 600 eV with harder PAW files for the light elements moved 20 shifts by a mean 0.01 eV (0.7%). Like atoms' core levels in the perfect cells differ by up to 0.04 eV, and mostly by under 0.01, so a shift of under 0.1 eV means little. Searching 61 defects again, with three times the random moves, found a lower state at 7 of their 183 stable charges (4%).", "notes": ["In our test on one pair of gas molecules, the frozen core of this PAW file for Mg made the Mg 2p shift 13% larger than all-electron ΔSCF's in PySCF."], "lines": [{"line": "F 1s", "atom": "F1", "which": "the defect's own F", "neighbours_in_r²SCAN": "1 Si at 1.61 Å and 1 Mg at 2.04 Å", "Bader_charge_in_r²SCAN_e": -0.86, "against": "the line of F_O(+1) in the same crystal", "shift_eV": {"r²SCAN": -3.3, "HSE06": -3.31, "PBEsol": -3.2}, "agreement_between_methods": "The three methods agree on the sign. They span 0.11 eV, or 3% of their mean size.", "parts_in_r²SCAN_eV": {"initial_state": -3.57, "screening": 0.27}, "alignment_and_images_included_in_r²SCAN_eV": -1.49, "reference_sites_in_r²SCAN": [{"neighbours": "2 Si at 1.74 to 1.77 Å", "Bader_charge_e": -0.88}]}, {"line": "Mg 2p", "atom": "Mg2", "which": "the defect's own Mg", "neighbours_in_r²SCAN": "3 O at 1.84 to 1.86 Å and 1 F at 2.04 Å", "Bader_charge_in_r²SCAN_e": 1.67, "against": "the line of Mg_Si(-2) in the same crystal", "shift_eV": {"r²SCAN": 1.88, "HSE06": 1.91, "PBEsol": 1.85}, "agreement_between_methods": "The three methods agree on the sign. They span 0.06 eV, or 3% of their mean size.", "parts_in_r²SCAN_eV": {"initial_state": 1.78, "screening": 0.1}, "alignment_and_images_included_in_r²SCAN_eV": 0.75, "reference_sites_in_r²SCAN": [{"neighbours": "4 O at 1.89 to 1.90 Å", "Bader_charge_e": 1.66}]}, {"line": "O 1s", "atom": "O6", "which": "the O whose bonds the defect changes most, or one of several such, which is on or near a site of its own, 1.9 Å from the nearest part of the defect", "neighbours_in_r²SCAN": "1 Si at 1.56 Å and 1 Mg at 1.86 Å", "Bader_charge_in_r²SCAN_e": -1.58, "against": "the line of O in the perfect crystal", "shift_eV": {"r²SCAN": -3.29, "HSE06": -3.32, "PBEsol": -3.19}, "agreement_between_methods": "The three methods agree on the sign. They span 0.13 eV, or 4% of their mean size.", "parts_in_r²SCAN_eV": {"initial_state": -3.06, "screening": -0.23}, "alignment_and_images_included_in_r²SCAN_eV": -0.74, "reference_sites_in_r²SCAN": [{"neighbours": "2 Si at 1.61 to 1.62 Å", "Bader_charge_e": -1.62}]}], "structure_in_r²SCAN": {"shape": "One F lies on a 2-fold site of O, with 1 Si at 1.61 Å and 1 Mg at 2.04 Å. One Mg lies 0.31 Å from a 4-fold site of Si, with 3 O at 1.84 to 1.86 Å and 1 F at 2.04 Å. Those two atoms are 2.04 Å apart.", "largest_force_eV_per_Å": 0.02, "nearest_and_most_shifted_atoms": {"columns": "atom, x, y and z (Å from the defect's middle), Bader charge (e), and initial-state shift (eV; F 1s, Mg 2p, O 1s and Si 2p) from its own site in the perfect crystal, or for one of the defect's own atoms from its reference", "rows": ["F1 0.647 -0.346 0.709 -0.86 -3.57", "Mg2 -0.647 0.346 -0.709 +1.67 +1.78", "Si3 1.126 -1.776 1.278 +3.24 +0.06", "O4 -1.600 1.662 0.150 -1.59 -3.04", "O5 -1.547 -1.235 -1.052 -1.59 -2.99", "O6 0.646 0.833 -1.955 -1.58 -3.06", "O7 2.587 -1.521 1.872 -1.62 -0.23", "O8 0.090 -2.204 2.415 -1.61 -0.22", "O9 1.149 -2.804 0.055 -1.61 -0.25", "Si10 -1.439 -2.129 -2.330 +3.21 -1.75", "Si11 1.114 2.243 -2.432 +3.21 -1.80", "Si12 -1.445 2.714 1.287 +3.21 -1.80", "O13 0.500 0.944 3.648 -1.62 -0.58", "O14 -2.328 2.120 -2.967 -1.62 -0.69", "O15 -2.392 -1.533 1.887 -1.62 -0.64", "O16 2.502 2.064 2.402 -1.62 -0.61", "O17 1.145 3.372 -1.239 -1.62 -1.12", "O18 2.626 2.185 -3.040 -1.62 -1.09"]}, "references": {"F_O(+1)": "One F lies on a 2-fold site of O, with 2 Si at 1.74 to 1.77 Å.", "Mg_Si(-2)": "One Mg lies on a 4-fold site of Si, with 4 O at 1.89 to 1.90 Å."}, "primitive_cell_Å": ["4.9192 0.0000 0.0000", "-2.4596 4.2602 0.0000", "0.0000 0.0000 5.4160"], "supercell_matrix": [[-2, 1, 0], [-2, -3, 0], [2, 1, 2]], "nearest_image_Å": 13}, "run_times": ["r²SCAN relaxation in VASP, with core levels and a triplet's single point, 3 runs (144 atoms): 1,152 to 1,418 s each on 16 vCPUs (AMD EPYC).", "r²SCAN relaxation of the perfect cell in VASP, with core levels and Bader charges (144 atoms): 271 s on 16 vCPUs (Intel Xeon).", "r²SCAN single point in VASP, and its Bader charges in critic2, 4 runs (144 atoms): 145 to 217 s each on 16 vCPUs (AMD EPYC, Intel Xeon).", "r²SCAN single points without a core hole and with each, in VASP, from a semilocal warm-up, 4 runs (144 atoms): 193 to 789 s each on 16 vCPUs (AMD EPYC).", "HSE06 single point without a core hole, in VASP, from a semilocal warm-up, 4 runs (144 atoms): 603 to 944 s each on 16 vCPUs (AMD EPYC).", "HSE06 single point with a core hole, in VASP, from a semilocal warm-up, 6 runs (144 atoms): 632 to 1,044 s each on 16 vCPUs (AMD EPYC).", "PBEsol single points without a core hole and with each, in VASP, from a semilocal warm-up, 4 runs (144 atoms): 118 to 316 s each on 16 vCPUs (AMD EPYC, Intel Xeon).", "PBEsol single point without a core hole, in VASP, from a semilocal warm-up (144 atoms): 74 s on 16 vCPUs (Intel Xeon)."]}